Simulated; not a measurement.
{"formula": "Ba8Bi4O17", "space_group": "P1", "property": "surface energy and band edges", "of": {"face": "(1 0 0)", "terminations": ["BaO, with Bi at 0.56 Å beneath it as cut", "O, with BaO2 at 0.33 Å beneath it as cut"]}, "method": {"name": "r²SCAN on a slab, with HSE06 for the band edges that are marked so", "program": "dft", "known_error": "We haven't tested such a face's values against measurement."}, "notes": ["The slab's two sides differ, so its energy and stress are their means, and any pair of numbers is in the order of the terminations.", "The slab is bare and stoichiometric. A learned potential (PET-OMat) chose its cut and starting positions, from which r²SCAN relaxed it, with its middle held. A reconstruction may have been missed.", "The remaining notes are on the crystal's structure and ground state.", "The gap in r²SCAN is typically 20 to 30% too narrow, by our tests."], "caution": "Some of these results are doubtful; see the notes after them.", "structure": {"cell": {"a": 6.281, "b": 6.312, "c": 14.055, "alpha": 102.6, "beta": 102.38, "gamma": 90.25}, "sites": [["Ba", "1a", 0, 0, 0], ["Ba", "1a", 0.0845, 0.6147, 0.1698], ["Ba", "1a", 0.1819, 0.2287, 0.321], ["Ba", "1a", 0.3598, 0.3812, 0.6905], ["Ba", "1a", 0.5073, 0.495, 0.0008], ["Ba", "1a", 0.6472, 0.7251, 0.3207], ["Ba", "1a", 0.7621, 0.3086, 0.4933], ["Ba", "1a", 0.8612, 0.9127, 0.6879], ["Bi", "1a", 0.2684, 0.805, 0.5044], ["Bi", "1a", 0.428, 0.9435, 0.8431], ["Bi", "1a", 0.5946, 0.1034, 0.1624], ["Bi", "1a", 0.9259, 0.4489, 0.8368], ["O", "1a", -0.0025, 0.5995, 0.4333], ["O", "1a", 0.0754, 0.0514, 0.5573], ["O", "1a", 0.0698, 0.5409, 0.987], ["O", "1a", 0.13, 0.6917, 0.8062], ["O", "1a", 0.1727, 0.2149, 0.8156], ["O", "1a", 0.3296, 0.9337, 0.1832], ["O", "1a", 0.4195, 0.3858, 0.1864], ["O", "1a", 0.4231, 0.7881, 0.6467], ["O", "1a", 0.4311, 0.0451, -0.0017], ["O", "1a", 0.4246, 0.0112, 0.4426], ["O", "1a", 0.4478, 0.5578, 0.4385], ["O", "1a", 0.6736, 0.6756, 0.8588], ["O", "1a", 0.7157, 0.1924, 0.8548], ["O", "1a", 0.7522, 0.8179, 0.1253], ["O", "1a", 0.7617, 0.1308, 0.3125], ["O", "1a", 0.783, 0.3551, 0.6841], ["O", "1a", 0.8417, 0.2823, 0.1337]], "relaxed_in": "r²SCAN", "starting_structure": "a calculated one from the Alexandria database", "slab": {"atoms": 87, "thickness_A": 18.4, "surface_cell": {"a": 6.31, "b": 14.06, "gamma": 102.6}}}, "values": {"mean_surface_energy_J_per_m2": 0.64, "ionisation_energy_eV": null, "electron_affinity_eV": null, "mean_tensile_surface_stress_averaged_over_directions_N_per_m": 0.5, "outer_atoms_move_out_from_slab_middle_A": [{"O": -0.62, "Ba": -0.2}, {"O": -0.46}]}, "ground_state": {"method": "r²SCAN", "program": "dft", "energy_above_hull_meV_per_atom": 12, "magnetic_order": "none"}, "notes_on_the_results": {"notes": ["Once relaxed, the slab seems to have an electric field inside, which tilts its levels from one face to the other. So its levels are unreliable, and aren't given as values.", "Relaxing forms new O–O bonds of 1.48 Å.", "It moves O atoms by up to 1.9 Å, so the values are of a face that has rearranged, and may no longer end as it was cut.", "The cut breaks 12.7 Ba–O (2.48 to 3.10 Å) and 4.6 Bi–O (2.06 to 2.34 Å) bonds per nm², besides 2.3 Ba–O (3.53 to 3.61 Å) contacts, for the two new faces together.", "The values leave out spin–orbit coupling, which takes the crystal's gap from 1.18 to 1.12 eV, and can move both band edges.", "Another cut of this face, which the learned potential puts about as low or lower, wasn't calculated to the end or failed a check."]}, "run_times": {"this_property": ["The learned potential PET-OMat, first guess at the structure, which DFT may not use (29 atoms): 14 s on 4 vCPUs (AMD EPYC).", "The learned potential PET-OMat, screening and relaxations of candidate slabs, 4 runs (at most 128 atoms): from 4.9 min (1 face) to 19 min (16 faces) on 16 vCPUs, summing to 38 min.", "r²SCAN single point, 31 runs: from 14 s (29 atoms, 32 k-points) to 17 min (174 atoms, 20 k-points, cell with vacuum) on 16 vCPUs (AMD EPYC), summing to 1.8 h.", "r²SCAN relaxation in a fixed cell, 5 runs (cell with vacuum): from 29 s (29 atoms, 9 k-points, 6 steps) to 4.0 min (58 atoms, 36 k-points, 10 steps) on 16 vCPUs (AMD EPYC), summing to 9.4 min.", "HSE06 single point with band energies (29 atoms, 24 k-points, bands at 4 k-points): 79 s on 32 vCPUs (AMD EPYC).", "r²SCAN single point with band energies, 3 runs: from 10 s (29 atoms, 18 k-points, bands at 1 k-point) to 2.7 min (87 atoms, 10 k-points, bands at 17 k-points, cell with vacuum) on 16 vCPUs (AMD EPYC), summing to 3.2 min.", "HSE06 single point, 2 runs (cell with vacuum): 2.1 min (29 atoms, 16 k-points) and 2.8 min (58 atoms, 6 k-points) on 16 vCPUs (AMD EPYC).", "Together these used 44 vCPU-hours.", "These runs were for 6 cuts of its faces together."]}}